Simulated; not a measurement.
{"formula": "CoPt3O8", "space_group": "R-3m", "property": "one free layer's structure and bands, and the energy to peel it off the crystal", "method": {"name": "r²SCAN+rVV10, with HSE06 for the gap that is marked so", "program": "dft", "known_error": "Layers with moments or a Hubbard U are all but untested against measurement, and in our tests of r²SCAN+rVV10 on others its exfoliation energies lay within the wide scatter of measurements for three crystals and 35% under the one measurement for a fourth, the gaps of 11 monolayers were on average a fifth narrower than tunnelling spectra give on a substrate (which itself narrows them), and the ionisation energies of three dichalcogenides were within 0.15 eV of the usual values on a substrate, so that with the narrow gaps their affinities came out 0.4 to 0.6 eV too large, while wide-gap BN's ionisation energy was 1.5 eV too small. Those tests were all without HSE06."}, "notes": ["The layer's other figures leave out spin–orbit coupling.", "The free layer keeps the order of spins that it has within the crystal, though the crystal as a whole is antiferromagnetic, and no other was tried.", "The shortest contact between the crystal's layers is O–O.", "The layer was relaxed with about 14 Å of vacuum between its images, keeping its symmetry, and wasn't tested for distortions or unstable vibrations. Its cell is converged to about 0.3% by its stress, with any steps made between relaxations in fixed cells.", "The space group and the ground state are the bulk crystal's, as are the sizes of the errors in the later notes, though their warnings about the method hold for the layer too.", "The remaining notes are on the crystal's structure and ground state.", "Without a U, the gap in r²SCAN+rVV10 of a compound with moments on an open d shell can be several times too narrow.", "r²SCAN+rVV10 can choose the wrong magnetic order, or give one to a crystal that really has none."], "caution": "Some of these results are doubtful; see the notes after them.", "values": {"exfoliation_energy_meV_per_Å2": 25.6, "exfoliation_energy_meV_per_atom": 68, "exfoliation_energy_from_a_better_stacking_meV_per_Å2": 27.6, "layer_band_gap_eV": 0.58, "layer_gap_is_direct": null, "layer_least_direct_gap_within_one_spin_eV": 0.62, "layer_least_direct_gap_at": "M", "layer_band_gap_hse06_eV": 2.34, "layer_band_gap_with_spin_orbit_eV": 0.51, "layer_ionisation_energy_eV": 7.53, "layer_electron_affinity_eV": 6.95, "layer_magnetic_order": "ferromagnetic", "layer_net_moment_μB_per_formula_unit": 1.0, "layer_thickness_between_outermost_nuclei_Å": 1.97, "layer_strain_when_freed_percent": -0.3, "layer_spacing_in_the_crystal_Å": 4.25, "shortest_contact_between_layers_Å": 2.9}, "structure": {"free_layer": {"layer_group_in_its_standard_setting": "p-3m1", "cell": {"a": 6.063, "b": 6.063, "gamma": 120.0}, "columns": ["element", "x", "y", "height_Å", "moment_within_its_sphere_μB"], "atoms": [["Co", 0.0, 0.0, 0.0, 0.71], ["Pt", 0.0, 0.5, 0.0, 0.02], ["Pt", 0.5, 0.0, 0.0, 0.02], ["Pt", 0.5, 0.5, 0.0, 0.02], ["O", 0.6667, 0.3333, -0.983, 0.01], ["O", 0.1585, 0.317, -0.921, 0.02], ["O", 0.1585, 0.8415, -0.921, 0.02], ["O", 0.683, 0.8415, -0.921, 0.02], ["O", 0.317, 0.1585, 0.921, 0.02], ["O", 0.8415, 0.1585, 0.921, 0.02], ["O", 0.8415, 0.683, 0.921, 0.02], ["O", 0.3333, 0.6667, 0.983, 0.01]], "relaxed_in": "r²SCAN+rVV10"}, "bulk_crystal": {"cell": {"a": 6.081, "c": 12.753}, "sites": [["Co", "3a", 0, 0, 0], ["Pt", "9e", 0.5, 0, 0], ["O", "6c", 0, 0, 0.2574], ["O", "18h", 0.1587, 0.8413, 0.0718]], "relaxed_in": "r²SCAN+rVV10", "starting_structure": "a calculated one from the Alexandria database"}}, "ground_state": {"method": "r²SCAN+rVV10", "program": "dft", "energy_above_hull_meV_per_atom": 98, "magnetic_order": "antiferromagnetic", "kind_of_order_is_decided_in_this_method": false}, "notes_on_the_results": {"notes": ["By an estimate from runs of rigid layers, the crystal would gain 2.0 meV/Å² by sliding its layers to another stacking.", "The layer's gap comes out indirect, with its valence top at M and its conduction bottom at K, but by under 0.1 eV, too little for the method to settle.", "In HSE06, by the DFT code, at the same positions and without spin–orbit coupling, the layer's gap is 2.34 eV. The crystal's gap in HSE06 is 2.16 eV.", "In the DFT code's r²SCAN+rVV10, the layer's gap is 0.51 eV with spin–orbit coupling and 0.58 eV without. The run with the coupling was started with the spins along the layer's normal.", "The remaining notes are on the crystal's structure and ground state.", "The magnetic order is undecided, since the lowest states are too close to rank with confidence."]}, "run_times": {"this_property": ["r²SCAN+rVV10 single point, 8 runs (24 atoms, 5×5×5 k-mesh, spin-polarised): 11 to 60 s each on 16 vCPUs (AMD EPYC), summing to 3.9 min.", "r²SCAN+rVV10 single point, 2 runs (12 atoms, 25 k-points, spin-polarised, cell with vacuum): 17 to 19 s each on 4 vCPUs (AMD EPYC).", "r²SCAN+rVV10 relaxation in a fixed cell, 3 runs (12 atoms, 25 k-points, spin-polarised, cell with vacuum): from 10 s (4 steps) to 12 s (5 steps) on 16 vCPUs (AMD EPYC), summing to 33 s.", "r²SCAN+rVV10 single point with band energies, 7 runs (12 atoms, spin-polarised, cell with vacuum): from 10 s (25 k-points, bands at 15 k-points) to 16 s (25 k-points, bands at 53 k-points) on 16 vCPUs (AMD EPYC), summing to 96 s.", "HSE06 single point with band energies, 2 runs (36 k-points, spin-polarised): 66 s (24 atoms, bands at 2 k-points) and 70 s (12 atoms, bands at 4 k-points, cell with vacuum) on 16 vCPUs (AMD EPYC).", "r²SCAN+rVV10+SOC single point with band energies (12 atoms, 36 k-points, bands at 15 k-points, cell with vacuum): 1.9 min on 16 vCPUs (AMD EPYC).", "Together these used 2.8 vCPU-hours."]}}